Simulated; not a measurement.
{"formula": "AgGaSe2", "space_group": "I-42d", "property": "the elastic constants, and the bulk, shear and Young's moduli, in a hybrid", "method": {"name": "small strains in a hybrid, starting from the crystal as relaxed in r²SCANh", "program": "dft", "run_in": "r²SCANh", "as_run": ["The DFT code strained the relaxed crystal in r²SCANh. Its stresses are corrected for a coarse k-mesh by runs of r²SCAN."], "in_general": "The crystal is strained slightly along each independent direction, in the hybrid that relaxed it and its own magnetic order. Each cell's atoms are relaxed on a coarse k-mesh, and r²SCAN's change of stress on a fine one corrects for that, except in a magnetic or correlated insulator, or where a strain nearly closes r²SCAN's gap. The moduli are Hill's means at 0 K. The DFT code relaxes the crystal and each strained cell's atoms, and gives the stresses. Our own scripts combine them and fit the constants."}, "notes": ["The DFT code strained the relaxed crystal in r²SCANh. Its stresses are corrected for a coarse k-mesh by runs of r²SCAN."], "values": {"bulk_modulus_in_GPa": 58, "shear_modulus_in_GPa": 18, "Young's_modulus_in_GPa": 49}, "structure": {"cell": {"a": 6.012, "c": 10.978}, "sites": [["Ag", "4a", 0, 0, 0], ["Ga", "4b", 0, 0, 0.5], ["Se", "8d", 0.2837, 0.25, 0.125]], "relaxed_in": "r²SCANh", "starting_structure": "a measured one from the Crystallography Open Database"}, "notes_on_the_results": {"notes": ["Elastic constants in GPa (atoms relaxed under strains of about 1%, x along a and y in the plane of a and b): C₁₁ = 77.8, C₁₂ = 50.1, C₁₃ = 50.4, C₃₃ = 68.2, C₄₄ = 21.7, C₆₆ = 27.4.", "A polycrystal, by Hill's mean: bulk modulus 58.2 GPa, shear modulus 17.9 GPa, Young's modulus 48.8 GPa, Poisson's ratio 0.36.", "Held at the hybrid's lattice and not its own, and with its atoms relaxed, r²SCAN gives a bulk modulus of 58.2 GPa and a shear modulus of 17.0 GPa."]}, "run_times": {"this_calculation": ["r²SCAN relaxation in a fixed cell for the elastic constants (8 atoms, 245 k-points, 2 steps): 30 s on 4 vCPUs (AMD EPYC).", "r²SCAN relaxation in a fixed cell for the elastic constants, 4 runs (8 atoms, 245 k-points): from 24 s (4 steps) to 99 s (7 steps) on 16 vCPUs (AMD EPYC), summing to 3.8 min.", "r²SCANh relaxation in a fixed cell for the elastic constants, 4 runs (8 atoms, 75 k-points): from 74 s (1 step) to 5.9 min (5 steps) on 16 vCPUs (AMD EPYC), summing to 13 min.", "r²SCAN single point for the elastic constants, 8 runs (8 atoms): from 7 s (75 k-points) to 23 s (245 k-points) on 4 vCPUs (AMD EPYC), summing to 1.8 min.", "Together these used 4.6 vCPU-hours."]}}